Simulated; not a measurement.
{"formula": "C16H12O3", "space_group": "P2_1", "property": "electric field gradients and quadrupole couplings", "method": {"name": "r²SCAN+rVV10", "program": "dft", "known_error": "In our tests on 74 crystals, 83 quadrupole couplings of various elements lay typically 10% from the measured ones, and within 25% four times in five, though small ones can be far off."}, "notes": ["The gradients are for atoms at rest. Vzz is the tensor's principal value of largest size. A coupling is the size of eQVzz/h, for the isotope's tabulated quadrupole moment Q (Stone, IAEA, INDC(NDS)-0833, 2021). A site's number counts its element's sites in the structure's order.", "Our tests had no ²H. Where water or a CH₃, NH₃ or NH₄ group turns, a measured coupling is an average, and can be far smaller."], "caution": "The crystal's structure or ground state is in some doubt; see the notes after the results.", "structure": {"cell": {"a": 8.735, "b": 4.803, "c": 13.633, "beta": 96.07}, "sites": [["C", "2a", 0.0387, 0, 0.3182], ["C", "2a", 0.054, 0.0687, 0.868], ["C", "2a", 0.0531, 0.2032, 0.2372], ["C", "2a", 0.0724, 0.8797, 0.7924], ["C", "2a", 0.079, 0.5874, 0.0862], ["C", "2a", 0.162, 0.6391, 0.4306], ["C", "2a", 0.1725, 0.8246, 0.3526], ["C", "2a", 0.1918, 0.217, 0.1914], ["C", "2a", 0.2036, 0.4124, 0.1145], ["C", "2a", 0.2229, 0.8855, 0.7489], ["C", "2a", 0.2855, 0.4687, 0.462], ["C", "2a", 0.3081, 0.84, 0.3072], ["C", "2a", 0.323, 0.0317, 0.2236], ["C", "2a", 0.3424, 0.63, 0.9948], ["C", "2a", 0.4205, 0.4823, 0.4157], ["C", "2a", 0.432, 0.6681, 0.3392], ["H", "2a", 0.0565, 0.6298, 0.4657], ["H", "2a", 0.0853, 0.7387, 0.0282], ["H", "2a", 0.1492, 0.2067, 0.8917], ["H", "2a", 0.2064, 0.9369, 0.6704], ["H", "2a", 0.2541, 0.5928, 0.9333], ["H", "2a", 0.2829, 0.6861, 0.7546], ["H", "2a", 0.2969, 0.0427, 0.7875], ["H", "2a", 0.2764, 0.327, 0.523], ["H", "2a", 0.3294, 0.8398, 0.0238], ["H", "2a", 0.4551, 0.607, 0.9691], ["H", "2a", 0.4644, 0.1832, 0.6974], ["H", "2a", 0.483, 0.8483, 0.5599], ["O", "2a", 0.0812, 0.4755, 0.6432], ["O", "2a", 0.3339, 0.4261, 0.0707], ["O", "2a", 0.4423, 0.0288, 0.1835]], "relaxed_in": "r²SCAN+rVV10", "starting_structure": "a measured one from the Crystallography Open Database"}, "values": {"sites": {"C1": {"Vzz_1e21_V_per_m2": 4.46, "asymmetry": 0.16}, "C2": {"Vzz_1e21_V_per_m2": 3.14, "asymmetry": 0.2}, "C3": {"Vzz_1e21_V_per_m2": 2.31, "asymmetry": 0.25}, "C4": {"Vzz_1e21_V_per_m2": 3.06, "asymmetry": 0.17}, "C5": {"Vzz_1e21_V_per_m2": 2.51, "asymmetry": 0.25}, "C6": {"Vzz_1e21_V_per_m2": 3.51, "asymmetry": 0.11}, "C7": {"Vzz_1e21_V_per_m2": 2.74, "asymmetry": 0.3}, "C8": {"Vzz_1e21_V_per_m2": 1.59, "asymmetry": 0.26}, "C9": {"Vzz_1e21_V_per_m2": -3.34, "asymmetry": 0.12}, "C10": {"Vzz_1e21_V_per_m2": 1.15, "asymmetry": 0.37}, "C11": {"Vzz_1e21_V_per_m2": 3.45, "asymmetry": 0.03}, "C12": {"Vzz_1e21_V_per_m2": 2.82, "asymmetry": 0.3}, "C13": {"Vzz_1e21_V_per_m2": 4.25, "asymmetry": 0.13}, "C14": {"Vzz_1e21_V_per_m2": 4.87, "asymmetry": 0.2}, "C15": {"Vzz_1e21_V_per_m2": 3.41, "asymmetry": 0.06}, "C16": {"Vzz_1e21_V_per_m2": 3.47, "asymmetry": 0.11}, "H1": {"Vzz_1e21_V_per_m2": 2.86, "asymmetry": 0.03, "isotope": "2H", "quadrupole_coupling_size_MHz": 0.198, "highest_NQR_line_MHz": 0.15}, "H2": {"Vzz_1e21_V_per_m2": 2.88, "asymmetry": 0.08, "isotope": "2H", "quadrupole_coupling_size_MHz": 0.199, "highest_NQR_line_MHz": 0.153}, "H3": {"Vzz_1e21_V_per_m2": 2.86, "asymmetry": 0.07, "isotope": "2H", "quadrupole_coupling_size_MHz": 0.198, "highest_NQR_line_MHz": 0.152}, "H4": {"Vzz_1e21_V_per_m2": 2.8, "asymmetry": 0.05, "isotope": "2H", "quadrupole_coupling_size_MHz": 0.193, "highest_NQR_line_MHz": 0.147}, "H5": {"Vzz_1e21_V_per_m2": 2.72, "asymmetry": 0.09, "isotope": "2H", "quadrupole_coupling_size_MHz": 0.188, "highest_NQR_line_MHz": 0.145}, "H6": {"Vzz_1e21_V_per_m2": 2.78, "asymmetry": 0.04, "isotope": "2H", "quadrupole_coupling_size_MHz": 0.192, "highest_NQR_line_MHz": 0.146}, "H7": {"Vzz_1e21_V_per_m2": 2.76, "asymmetry": 0.07, "isotope": "2H", "quadrupole_coupling_size_MHz": 0.191, "highest_NQR_line_MHz": 0.146}, "H8": {"Vzz_1e21_V_per_m2": 2.86, "asymmetry": 0.04, "isotope": "2H", "quadrupole_coupling_size_MHz": 0.198, "highest_NQR_line_MHz": 0.151}, "H9": {"Vzz_1e21_V_per_m2": 2.67, "asymmetry": 0.09, "isotope": "2H", "quadrupole_coupling_size_MHz": 0.185, "highest_NQR_line_MHz": 0.142}, "H10": {"Vzz_1e21_V_per_m2": 2.72, "asymmetry": 0.09, "isotope": "2H", "quadrupole_coupling_size_MHz": 0.188, "highest_NQR_line_MHz": 0.145}, "H11": {"Vzz_1e21_V_per_m2": 2.89, "asymmetry": 0.03, "isotope": "2H", "quadrupole_coupling_size_MHz": 0.2, "highest_NQR_line_MHz": 0.151}, "H12": {"Vzz_1e21_V_per_m2": 2.84, "asymmetry": 0.05, "isotope": "2H", "quadrupole_coupling_size_MHz": 0.196, "highest_NQR_line_MHz": 0.15}, "O1": {"Vzz_1e21_V_per_m2": -18.8, "asymmetry": 0.28, "Vzz_axis": "at 88° to its shortest bond (to C)", "isotope": "17O", "quadrupole_coupling_size_MHz": 11.6, "highest_NQR_line_MHz": 3.44}, "O2": {"Vzz_1e21_V_per_m2": 17.3, "asymmetry": 0.45, "Vzz_axis": "at 31° to its shortest bond (to C)", "isotope": "17O", "quadrupole_coupling_size_MHz": 10.7, "highest_NQR_line_MHz": 3.09}, "O3": {"Vzz_1e21_V_per_m2": -19.0, "asymmetry": 0.26, "Vzz_axis": "at 88° to its shortest bond (to C)", "isotope": "17O", "quadrupole_coupling_size_MHz": 11.8, "highest_NQR_line_MHz": 3.49}}}, "ground_state": {"method": "r²SCAN+rVV10", "program": "dft", "energy_above_hull_meV_per_atom": 216, "magnetic_order": "none"}, "notes_on_the_results": {"notes": ["By Löwdin's projections, O1's p orbital along the axis of Vzz holds 1.86 electrons, and the two across it 1.43 each on average; O2's p orbital along the axis of Vzz holds 1.25 electrons, and the two across it 1.71 each on average; O3's p orbital along the axis of Vzz holds 1.86 electrons, and the two across it 1.43 each on average. These counts move charge from anions to cations, so they compare only between sites with like neighbours, and to about 0.03 electron. In our tests such counts followed large changes of a gradient, but not always those of about 10%.", "The remaining notes are on the crystal's structure and ground state.", "In our tests on crystals of molecules, so narrow a gap in r²SCAN+rVV10 was typically 25 to 40% narrower than HSE06's, which may itself be too narrow."]}, "run_times": {"this_property": ["r²SCAN+rVV10 single point with electric field gradients (62 atoms, 72 k-points): 64 s on 16 vCPUs (Intel Xeon).", "r²SCAN+rVV10 single point (62 atoms, 72 k-points): 2.0 min on 16 vCPUs (Intel Xeon).", "Together these used 50 vCPU-minutes."]}}